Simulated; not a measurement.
{"material": "β-AlGaO₃/β-Al₀.₅In₀.₂₅Ga₁.₂₅O₃ on β-Al₀.₅In₀.₂₅Ga₁.₂₅O₃(010)", "family": "junctions of β-Ga₂O₃'s alloys", "design": {"substrate": "beta-Al0.5In0.25Ga1.25O3", "face": "010", "first": "beta-AlGaO3", "second": "beta-Al0.5In0.25Ga1.25O3"}, "junction": "β-AlGaO₃/β-Al₀.₅In₀.₂₅Ga₁.₂₅O₃ on β-Al₀.₅In₀.₂₅Ga₁.₂₅O₃(010)", "structure": "β-gallia", "substrate": "β-Al₀.₅In₀.₂₅Ga₁.₂₅O₃", "face": "(010)", "method": {"program": "dft", "version": "0.2.0 for most permittivities and relaxations of superlattices", "settings": "PAW at 520 eV. Each layer is relaxed in r²SCAN as a strained bulk crystal. Its band edges are those of a dielectric-dependent hybrid, which is PBE0 with its share of exact exchange set once to the inverse of the layer's electronic permittivity in r²SCAN. r²SCAN adds the shifts from a finer k-mesh and from spin–orbit coupling. The potentials at the atoms of an r²SCAN superlattice line up the two layers, whose middles are held while the interfaces relax, and the barriers are the mean of its two interfaces'."}, "check_against_measurements": {"summary": "The barrier for electrons was compared with 10 measured junctions of β-(Al,Ga)₂O₃ on β-Ga₂O₃ (Bhuiyan et al., 2020, 2021 and 2023; Wakabayashi et al., 2018), each a valence offset from photoemission plus measured gaps, with up to 52% Al, which was rounded to eighths. Its mean error was 0.07 eV in a value and 0.12 eV in a change between two junctions, but nine of the ten come from one laboratory and are uncertain by 0.15 to 0.2 eV, and four are on (100), which isn't offered here since its calculated value depends by up to 0.2 eV on where the alloy's cell is cut. The barrier for holes, on which the type of alignment rests, failed its check, and the face's effect, alloys with In or more Al, other substrates and the gaps are unchecked.", "properties": {"barrier for electrons": {"bar": "met", "least_change_taken_as_resolved": "0.2 eV"}}, "failed": {"barrier for holes": "an error in a change of 0.133 eV, against a bar of 0.06 and 0.125 for predicting no change"}}, "warnings": "An alloy is one small ordered cell, the interfaces are undoped, and the atoms don't vibrate. Whether a layer could be grown, or would relax its strain, separate or take another structure, is untested.", "definitions": "The barrier for electrons is the second layer's conduction edge less the first's, and that for holes is the first's valence edge less the second's. Of the four methods, the last is the result, and the only one that the check against measurements speaks of. The substrate only sets the lattice in the plane. Strain is positive under tension, against a lattice that in an alloy is interpolated linearly between calculated ones.", "barriers_from_the_first_layer_into_the_second_eV": {"r²SCAN": {"electrons": -0.756, "holes": 0.091}, "HSE06": {"electrons": -0.754, "holes": 0.048}, "dielectric-dependent hybrid": {"electrons": -0.833, "holes": -0.091}, "that hybrid with spin–orbit coupling": {"electrons": -0.832, "holes": -0.09}}, "calculated_alignment": "between straddling and staggered, as one barrier is under 0.1 eV", "layers": [{"material": "β-AlGaO₃", "is_an_ordered_model_of_an_alloy": true, "strains_along_the_cell_vectors_in_the_plane_percent": [1.75, 2.44], "principal_strains_in_the_plane_percent": [1.6, 2.82], "strain_along_the_growth_percent": -1.8, "mean_bonds_A": {"Al–O": 1.946, "Ga–O in tetrahedra": 1.857}, "electronic_permittivity_r2scan": 3.37, "share_of_exact_exchange": 0.296, "orbitals_of_the_edges_r2scan": {"valence": {"O 2p": 0.98, "Ga 4p": 0.008}, "conduction": {"O 2s": 0.298, "O 2p": 0.061, "Al 3s": 0.199, "Ga 4s": 0.422, "Ga 4p": 0.019}}, "gap_eV": {"r²SCAN": 3.691, "HSE06": 4.834, "dielectric-dependent hybrid": 6.057, "that hybrid with spin–orbit coupling": 6.057}, "structure_before_relaxing_A": {"symbols": ["O", "O", "O", "O", "O", "O", "O", "O", "O", "O", "O", "O", "Al", "Al", "Al", "Al", "Ga", "Ga", "Ga", "Ga"], "cell": [[5.814, 0.0, 0.0], [-2.852713, 11.989287, 0.0], [0.0, 0.0, 2.935245]], "positions": [[0.168842, 1.978232, 0.0], [2.779763, 2.074147, 0.0], [0.079252, 5.946686, 0.0], [2.882035, 6.042601, 0.0], [0.181524, 9.91514, 0.0], [2.792444, 10.011055, 0.0], [4.308391, 0.047957, 1.467623], [1.607881, 3.920497, 1.467623], [4.218801, 4.016411, 1.467623], [-1.257514, 7.972876, 1.467623], [1.353406, 8.06879, 1.467623], [-1.347104, 11.94133, 1.467623], [3.018482, 4.076358, 0.0], [-0.057195, 7.912929, 0.0], [1.369162, 1.918286, 1.467623], [1.592125, 10.071001, 1.467623], [4.365386, 1.079036, 0.0], [-1.404099, 10.910251, 0.0], [0.022258, 4.915608, 1.467623], [2.939029, 7.073679, 1.467623]]}, "structure_after_relaxing_A": {"symbols": ["O", "O", "O", "O", "O", "O", "O", "O", "O", "O", "O", "O", "Al", "Al", "Al", "Al", "Ga", "Ga", "Ga", "Ga"], "cell": [[5.814, 0.0, 0.0], [-2.852713, 11.989287, 0.0], [0.0, 0.0, 2.920451]], "positions": [[0.2152, 1.943654, 0.0], [2.776274, 2.108285, 0.0], [0.084846, 6.012184, 0.0], [2.876441, 5.977103, 0.0], [0.185013, 9.881002, 0.0], [2.746087, 10.045633, 0.0], [4.302798, -0.017541, 1.460226], [1.61137, 3.886358, 1.460226], [4.172444, 4.050989, 1.460226], [-1.211157, 7.938298, 1.460226], [1.349917, 8.102929, 1.460226], [-1.341511, 12.006828, 1.460226], [2.980272, 4.085038, 0.0], [-0.018985, 7.904249, 0.0], [1.407372, 1.909606, 1.460226], [1.553915, 10.079681, 1.460226], [4.381718, 1.092748, 0.0], [-1.420431, 10.896539, 0.0], [0.005925, 4.901895, 1.460226], [2.955362, 7.087392, 1.460226]]}}, {"material": "β-Al₀.₅In₀.₂₅Ga₁.₂₅O₃", "is_an_ordered_model_of_an_alloy": true, "strains_along_the_cell_vectors_in_the_plane_percent": [0.0, 0.0], "principal_strains_in_the_plane_percent": [0.0, 0.0], "strain_along_the_growth_percent": -0.26, "mean_bonds_A": {"In–O": 2.133, "Ga–O": 1.997, "Al–O": 1.956, "Ga–O in tetrahedra": 1.845}, "electronic_permittivity_r2scan": 3.59, "share_of_exact_exchange": 0.278, "orbitals_of_the_edges_r2scan": {"valence": {"O 2p": 0.983, "Ga 3d": 0.01}, "conduction": {"O 2s": 0.294, "O 2p": 0.065, "In 5s": 0.135, "Ga 4s": 0.416, "Ga 4p": 0.007, "Al 3s": 0.076}}, "gap_eV": {"r²SCAN": 3.026, "HSE06": 4.128, "dielectric-dependent hybrid": 5.133, "that hybrid with spin–orbit coupling": 5.135}, "structure_before_relaxing_A": {"symbols": ["O", "O", "O", "O", "O", "O", "O", "O", "O", "O", "O", "O", "In", "Ga", "Al", "Al", "Ga", "Ga", "Ga", "Ga"], "cell": [[5.814, 0.0, 0.0], [-2.852713, 11.989287, 0.0], [0.0, 0.0, 3.054]], "positions": [[0.168842, 1.978232, 0.0], [2.779763, 2.074147, 0.0], [0.079252, 5.946686, 0.0], [2.882035, 6.042601, 0.0], [0.181524, 9.91514, 0.0], [2.792444, 10.011055, 0.0], [4.308391, 0.047957, 1.527], [1.607881, 3.920497, 1.527], [4.218801, 4.016411, 1.527], [-1.257514, 7.972876, 1.527], [1.353406, 8.06879, 1.527], [-1.347104, 11.94133, 1.527], [3.018482, 4.076358, 0.0], [-0.057195, 7.912929, 0.0], [1.369162, 1.918286, 1.527], [1.592125, 10.071001, 1.527], [4.365386, 1.079036, 0.0], [-1.404099, 10.910251, 0.0], [0.022258, 4.915608, 1.527], [2.939029, 7.073679, 1.527]]}, "structure_after_relaxing_A": {"symbols": ["O", "O", "O", "O", "O", "O", "O", "O", "O", "O", "O", "O", "In", "Ga", "Al", "Al", "Ga", "Ga", "Ga", "Ga"], "cell": [[5.814, 0.0, 0.0], [-2.852713, 11.989287, 0.0], [0.0, 0.0, 3.045912]], "positions": [[0.172324, 1.80546, 0.0], [2.689821, 1.903911, 0.0], [0.147799, 6.020946, 0.0], [2.925461, 6.211402, 0.0], [0.210551, 9.965958, 0.0], [2.737432, 10.048423, 0.0], [4.296041, -0.041287, 1.522956], [1.470456, 3.772472, 1.522956], [4.379164, 3.9762, 1.522956], [-1.200866, 8.04563, 1.522956], [1.384068, 8.200569, 1.522956], [-1.391651, 11.920697, 1.522956], [2.981441, 4.074478, 0.0], [-0.000497, 7.982445, 0.0], [1.304822, 1.783593, 1.522956], [1.573304, 10.115586, 1.522956], [4.331467, 0.992159, 0.0], [-1.431858, 10.891404, 0.0], [0.059233, 4.983225, 1.522956], [2.974358, 7.239599, 1.522956]]}}], "superlattice": {"thicknesses_A": {"β-Al₀.₅In₀.₂₅Ga₁.₂₅O₃": 10.7, "β-AlGaO₃": 10.2}, "atoms_held": [2, 5, 9, 12, 16, 19, 22, 25, 29, 32, 36, 39, 44, 47, 50, 53, 58, 61, 64, 67, 71, 74, 78, 81, 85, 88, 93, 96, 100, 103, 107, 110, 113, 116, 121, 124, 127, 130, 135, 138], "structure_before_relaxing_A": {"symbols": ["O", "O", "O", "O", "O", "O", "O", "O", "O", "O", "O", "O", "O", "O", "O", "O", "O", "O", "O", "O", "O", "O", "O", "O", "O", "O", "O", "O", "O", "O", "O", "O", "O", "O", "O", "O", "O", "O", "O", "O", "O", "O", "In", "In", "In", "In", "Ga", "Ga", "Ga", "Al", "Al", "Al", "Al", "Al", "Al", "Al", "Ga", "Ga", "Ga", "Ga", "Ga", "Ga", "Ga", "Ga", "Ga", "Ga", "Ga", "Ga", "Ga", "Ga", "O", "O", "O", "O", "O", "O", "O", "O", "O", "O", "O", "O", "O", "O", "O", "O", "O", "O", "O", "O", "O", "O", "O", "O", "O", "O", "O", "O", "O", "O", "O", "O", "O", "O", "O", "O", "O", "O", "O", "O", "O", "O", "Al", "Al", "Al", "Al", "Al", "Al", "Al", "Al", "Al", "Al", "Al", "Al", "Al", "Al", "Ga", "Ga", "Ga", "Ga", "Ga", "Ga", "Ga", "Ga", "Ga", "Ga", "Ga", "Ga", "Ga", "Ga"], "cell": [[5.814, 0.0, 0.0], [-2.852713, 11.989287, 0.0], [0.0, 0.0, 20.88227]], "positions": [[0.172324, 1.80546, 0.0], [0.172324, 1.80546, 3.045912], [0.172324, 1.80546, 6.091824], [0.172324, 1.80546, 9.137736], [2.689821, 1.903911, 3.045912], [2.689821, 1.903911, 6.091824], [2.689821, 1.903911, 9.137736], [0.147799, 6.020946, 0.0], [0.147799, 6.020946, 3.045912], [0.147799, 6.020946, 6.091824], [0.147799, 6.020946, 9.137736], [2.925461, 6.211402, 3.045912], [2.925461, 6.211402, 6.091824], [2.925461, 6.211402, 9.137736], [0.210551, 9.965958, 0.0], [0.210551, 9.965958, 3.045912], [0.210551, 9.965958, 6.091824], [0.210551, 9.965958, 9.137736], [2.737432, 10.048423, 3.045912], [2.737432, 10.048423, 6.091824], [2.737432, 10.048423, 9.137736], [1.443328, 11.948, 1.522956], [1.443328, 11.948, 4.568868], [1.443328, 11.948, 7.61478], [1.470456, 3.772472, 1.522956], [1.470456, 3.772472, 4.568868], [1.470456, 3.772472, 7.61478], [1.470456, 3.772472, 10.660692], [4.379164, 3.9762, 1.522956], [4.379164, 3.9762, 4.568868], [4.379164, 3.9762, 7.61478], [-1.200866, 8.04563, 1.522956], [-1.200866, 8.04563, 4.568868], [-1.200866, 8.04563, 7.61478], [-1.200866, 8.04563, 10.660692], [1.384068, 8.200569, 1.522956], [1.384068, 8.200569, 4.568868], [1.384068, 8.200569, 7.61478], [-1.391651, 11.920697, 1.522956], [-1.391651, 11.920697, 4.568868], [-1.391651, 11.920697, 7.61478], [-1.391651, 11.920697, 10.660692], [2.981441, 4.074478, 0.0], [2.981441, 4.074478, 3.045912], [2.981441, 4.074478, 6.091824], [2.981441, 4.074478, 9.137736], [-0.000497, 7.982445, 3.045912], [-0.000497, 7.982445, 6.091824], [-0.000497, 7.982445, 9.137736], [1.304822, 1.783593, 1.522956], [1.304822, 1.783593, 4.568868], [1.304822, 1.783593, 7.61478], [1.573304, 10.115586, 1.522956], [1.573304, 10.115586, 4.568868], [1.573304, 10.115586, 7.61478], [1.573304, 10.115586, 10.660692], [4.331467, 0.992159, 0.0], [4.331467, 0.992159, 3.045912], [4.331467, 0.992159, 6.091824], [4.331467, 0.992159, 9.137736], [-1.431858, 10.891404, 3.045912], [-1.431858, 10.891404, 6.091824], [-1.431858, 10.891404, 9.137736], [0.059233, 4.983225, 1.522956], [0.059233, 4.983225, 4.568868], [0.059233, 4.983225, 7.61478], [2.974358, 7.239599, 1.522956], [2.974358, 7.239599, 4.568868], [2.974358, 7.239599, 7.61478], [2.974358, 7.239599, 10.660692], [0.2152, 1.943654, 12.120917], [0.2152, 1.943654, 15.041368], [0.2152, 1.943654, 17.961819], [2.776274, 2.108285, 12.120917], [2.776274, 2.108285, 15.041368], [2.776274, 2.108285, 17.961819], [2.776274, 2.108285, -0.0], [0.084846, 6.012184, 12.120917], [0.084846, 6.012184, 15.041368], [0.084846, 6.012184, 17.961819], [2.876441, 5.977103, 12.120917], [2.876441, 5.977103, 15.041368], [2.876441, 5.977103, 17.961819], [2.876441, 5.977103, -0.0], [0.185013, 9.881002, 12.120917], [0.185013, 9.881002, 15.041368], [0.185013, 9.881002, 17.961819], [2.746087, 10.045633, 12.120917], [2.746087, 10.045633, 15.041368], [2.746087, 10.045633, 17.961819], [2.746087, 10.045633, -0.0], [1.450085, 11.971746, 10.660692], [1.450085, 11.971746, 13.581143], [1.450085, 11.971746, 16.501594], [1.450085, 11.971746, 19.422045], [1.61137, 3.886358, 13.581143], [1.61137, 3.886358, 16.501594], [1.61137, 3.886358, 19.422045], [4.172444, 4.050989, 10.660692], [4.172444, 4.050989, 13.581143], [4.172444, 4.050989, 16.501594], [4.172444, 4.050989, 19.422045], [-1.211157, 7.938298, 13.581143], [-1.211157, 7.938298, 16.501594], [-1.211157, 7.938298, 19.422045], [1.349917, 8.102929, 10.660692], [1.349917, 8.102929, 13.581143], [1.349917, 8.102929, 16.501594], [1.349917, 8.102929, 19.422045], [1.511202, 0.017541, 13.581143], [1.511202, 0.017541, 16.501594], [1.511202, 0.017541, 19.422045], [2.980272, 4.085038, 12.120917], [2.980272, 4.085038, 15.041368], [2.980272, 4.085038, 17.961819], [-0.018985, 7.904249, 12.120917], [-0.018985, 7.904249, 15.041368], [-0.018985, 7.904249, 17.961819], [-0.018985, 7.904249, -0.0], [1.407372, 1.909606, 10.660692], [1.407372, 1.909606, 13.581143], [1.407372, 1.909606, 16.501594], [1.407372, 1.909606, 19.422045], [1.553915, 10.079681, 13.581143], [1.553915, 10.079681, 16.501594], [1.553915, 10.079681, 19.422045], [4.381718, 1.092748, 12.120917], [4.381718, 1.092748, 15.041368], [4.381718, 1.092748, 17.961819], [-1.420431, 10.896539, 12.120917], [-1.420431, 10.896539, 15.041368], [-1.420431, 10.896539, 17.961819], [-1.420431, 10.896539, -0.0], [0.005925, 4.901895, 10.660692], [0.005925, 4.901895, 13.581143], [0.005925, 4.901895, 16.501594], [0.005925, 4.901895, 19.422045], [2.955362, 7.087392, 13.581143], [2.955362, 7.087392, 16.501594], [2.955362, 7.087392, 19.422045]]}, "structure_after_relaxing_A": {"symbols": ["O", "O", "O", "O", "O", "O", "O", "O", "O", "O", "O", "O", "O", "O", "O", "O", "O", "O", "O", "O", "O", "O", "O", "O", "O", "O", "O", "O", "O", "O", "O", "O", "O", "O", "O", "O", "O", "O", "O", "O", "O", "O", "In", "In", "In", "In", "Ga", "Ga", "Ga", "Al", "Al", "Al", "Al", "Al", "Al", "Al", "Ga", "Ga", "Ga", "Ga", "Ga", "Ga", "Ga", "Ga", "Ga", "Ga", "Ga", "Ga", "Ga", "Ga", "O", "O", "O", "O", "O", "O", "O", "O", "O", "O", "O", "O", "O", "O", "O", "O", "O", "O", "O", "O", "O", "O", "O", "O", "O", "O", "O", "O", "O", "O", "O", "O", "O", "O", "O", "O", "O", "O", "O", "O", "O", "O", "Al", "Al", "Al", "Al", "Al", "Al", "Al", "Al", "Al", "Al", "Al", "Al", "Al", "Al", "Ga", "Ga", "Ga", "Ga", "Ga", "Ga", "Ga", "Ga", "Ga", "Ga", "Ga", "Ga", "Ga", "Ga"], "cell": [[5.814, 0.0, 0.0], [-2.852713, 11.989287, 0.0], [0.0, 0.0, 20.88227]], "positions": [[0.177961, 1.864872, 0.038989], [0.169796, 1.815545, 3.058618], [0.172324, 1.80546, 6.091824], [0.177822, 1.86096, 9.129801], [2.689311, 1.913924, 3.057185], [2.689821, 1.903911, 6.091824], [2.702854, 1.928144, 9.130599], [0.118041, 6.043012, 0.02098], [0.15208, 6.025059, 3.055689], [0.147799, 6.020946, 6.091824], [0.109088, 5.973215, 9.146529], [2.936944, 6.223488, 3.050191], [2.925461, 6.211402, 6.091824], [2.90908, 6.205602, 9.099615], [0.190973, 9.905431, 0.026256], [0.208617, 9.961353, 3.048506], [0.210551, 9.965958, 6.091824], [0.203261, 9.946511, 9.142065], [2.739685, 10.029047, 3.052341], [2.737432, 10.048423, 6.091824], [2.738592, 10.042564, 9.119361], [1.438631, 11.941807, 1.550514], [1.443328, 11.948, 4.568868], [1.44331, 11.946223, 7.611859], [1.486227, 3.790559, 1.526165], [1.470456, 3.772472, 4.568868], [1.486652, 3.777139, 7.627426], [1.547937, 3.833612, 10.764523], [4.397364, 3.972366, 1.517988], [4.379164, 3.9762, 4.568868], [4.374161, 3.963789, 7.633489], [-1.168692, 8.0318, 1.482033], [-1.200866, 8.04563, 4.568868], [-1.199878, 8.044479, 7.618595], [-1.212642, 7.98683, 10.694244], [1.360948, 8.183984, 1.497453], [1.384068, 8.200569, 4.568868], [1.374447, 8.195832, 7.614738], [-1.392006, 11.934247, 1.54718], [-1.391651, 11.920697, 4.568868], [-1.391797, 11.933551, 7.608914], [-1.368275, 11.960587, 10.619294], [3.011222, 4.096972, -0.01829], [2.989815, 4.090841, 3.039492], [2.981441, 4.074478, 6.091824], [3.005264, 4.094102, 9.188477], [-0.005934, 7.976209, 3.038019], [-0.000497, 7.982445, 6.091824], [-0.02186, 7.943698, 9.155815], [1.317755, 1.808475, 1.552441], [1.304822, 1.783593, 4.568868], [1.315583, 1.805326, 7.604472], [1.558242, 10.100816, 1.545137], [1.573304, 10.115586, 4.568868], [1.568208, 10.106639, 7.608467], [1.55998, 10.094699, 10.620327], [4.351572, 1.011649, 0.053892], [4.329866, 1.003791, 3.059327], [4.331467, 0.992159, 6.091824], [4.348646, 1.009079, 9.116365], [-1.435743, 10.887331, 3.055055], [-1.431858, 10.891404, 6.091824], [-1.431125, 10.894321, 9.120207], [0.072446, 4.995606, 1.530003], [0.059233, 4.983225, 4.568868], [0.061299, 4.96794, 7.607209], [2.984347, 7.27251, 1.54254], [2.974358, 7.239599, 4.568868], [2.970649, 7.249773, 7.601978], [2.958301, 7.159542, 10.658965], [0.213345, 1.882173, 12.109047], [0.2152, 1.943654, 15.041368], [0.21375, 1.890407, 17.959902], [2.769672, 2.082046, 12.121278], [2.776274, 2.108285, 15.041368], [2.769435, 2.088063, 17.963396], [2.704807, 1.932098, 0.043966], [0.106281, 6.053122, 12.126283], [0.084846, 6.012184, 15.041368], [0.112264, 6.057455, 17.936174], [2.875413, 5.987256, 12.086947], [2.876441, 5.977103, 15.041368], [2.882329, 6.003055, 17.993101], [2.908033, 6.198352, 0.072094], [0.185146, 9.89201, 12.12306], [0.185013, 9.881002, 15.041368], [0.186387, 9.88885, 17.951637], [2.73853, 10.048063, 12.101974], [2.746087, 10.045633, 15.041368], [2.743965, 10.03365, 17.970169], [2.735449, 10.04329, 0.050869], [1.444427, 11.956404, 10.627298], [1.449183, 11.970406, 13.578337], [1.450085, 11.971746, 16.501594], [1.441901, 11.951122, 19.433792], [1.608484, 3.886539, 13.587687], [1.61137, 3.886358, 16.501594], [1.54804, 3.847901, 19.302054], [4.272023, 4.017486, 10.845129], [4.173807, 4.061534, 13.612083], [4.172444, 4.050989, 16.501594], [4.28843, 4.030403, 19.228613], [-1.214905, 7.941127, 13.585783], [-1.211157, 7.938298, 16.501594], [-1.178033, 7.980384, 19.425065], [1.363286, 8.14977, 10.677239], [1.353426, 8.108376, 13.58303], [1.349917, 8.102929, 16.501594], [1.351533, 8.141936, 19.430732], [1.511007, 0.002098, 13.57182], [1.511202, 0.017541, 16.501594], [1.487158, -0.028815, 19.443089], [2.974314, 4.063565, 12.178767], [2.980272, 4.085038, 15.041368], [2.975437, 4.077596, 17.910391], [-0.008366, 7.938361, 12.137227], [-0.018985, 7.904249, 15.041368], [-0.009123, 7.933706, 17.950283], [0.008034, 7.961298, 0.011311], [1.357351, 1.839571, 10.622029], [1.40126, 1.884549, 13.570279], [1.407372, 1.909606, 16.501594], [1.361599, 1.843216, 19.436825], [1.55501, 10.088727, 13.57648], [1.553915, 10.079681, 16.501594], [1.55454, 10.089916, 19.442438], [4.367373, 1.071152, 12.098858], [4.381718, 1.092748, 15.041368], [4.368532, 1.080174, 17.972767], [-1.42562, 10.885035, 12.103949], [-1.420431, 10.896539, 15.041368], [-1.425449, 10.888939, 17.960001], [-1.427237, 10.879434, 0.046697], [0.03315, 4.935179, 10.678263], [0.004913, 4.915414, 13.573418], [0.005925, 4.901895, 16.501594], [0.041739, 4.964778, 19.396003], [2.9544, 7.082684, 13.571372], [2.955362, 7.087392, 16.501594], [2.975222, 7.18081, 19.41596]]}}, "run_times": ["r²SCAN relaxation of a strained layer in the DFT code, 2 runs (20 atoms): 17 to 45 s each on 16 vCPUs (AMD EPYC, Intel Xeon).", "r²SCAN bands and permittivity of a strained layer in the DFT code, 2 runs (20 atoms): 70 to 126 s each on 16 vCPUs (AMD EPYC).", "r²SCAN, HSE06, dielectric-dependent hybrid and spin–orbit levels of a strained layer in the DFT code, 2 runs (20 atoms): 46 to 173 s each on 16 vCPUs (AMD EPYC, Intel Xeon).", "r²SCAN relaxation of the superlattice (140 atoms): 116 s on 16 vCPUs (AMD EPYC)."]}